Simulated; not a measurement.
{"series": "On the (111) face of a fluorite difluoride, a metal atom takes 1 hfac in exchange for the surface's halide", "what_changes": "the compound", "about": "These values are gathered from the members' own records, and the series may have further members that aren't given here. A pair of members is compared in the methods that have both. The methods disagree on it if two put it in opposite orders, each by more than any stated margin, and it's otherwise too close to tell if one is within that margin. Signs are counted likewise. A percentage is null where the mean size is within the margin. Agreement between methods doesn't show that they're right.", "quantities": [{"quantity": "the energy to take up the last ligand from its acid, in eV", "methods_and_checks": ["A model of a step in thermal atomic layer etching. Materials and reagents are varied systematically, so this pair needn't be a known or workable etch. Each value is the energy of its equation's right side less the left, so a large positive one is a very unfavourable step. What isn't in square brackets is a gas. Each gas is the one written molecule, though some would condense or form dimers, as those of Al and Ga do strongly. Plane-wave PAW DFT, with no zero-point terms. Learned potentials proposed the structures, r²SCAN+rVV10 converged them, and any other method is a single point on those. RPBE has no dispersion term, so can put a state that dispersion binds, as it does a large adsorbed molecule, far too high. This sort missed our check against the temperatures at which chlorosilanes and TiCl₄ begin to etch fluoride powders, which tests only an order. Over 17 cases, the energy of an atom's whole removal from one flat face in r²SCAN+rVV10 put 28 of 38 like pairs (74%) in the measured order, where the mark was 75% and chance gives 50%. Those cases rest on seven slabs, and no other ligand or sort of surface was tested. With two or more ligands on the atom, one search alone can miss a far lower form. "], "members": [{"member": "CaF₂", "note": "[surface] + Hhfac → [Ca with 1 hfac] + HF. With 1 hfac, a ligand is mainly bonded to a neighbouring Ca atom. hfac is hexafluoroacetylacetonate.", "r²SCAN+rVV10": 0.07, "HSE06-D3(BJ)": 0.09, "rev-vdW-DF2": 0.29, "RPBE": 1.08, "ωB97M-V": 0.09}, {"member": "CdF₂", "note": "[surface] + Hhfac → [Cd with 1 hfac] + HF. hfac is hexafluoroacetylacetonate.", "r²SCAN+rVV10": -0.1, "HSE06-D3(BJ)": -0.06, "rev-vdW-DF2": 0.13, "RPBE": 0.86, "ωB97M-V": -0.09}, {"member": "PbF₂", "note": "[surface] + Hhfac → [Pb with 1 hfac] + HF. With 1 hfac, 3 of the surface's own F have gone to new sites, and that state's energy includes this, on which the methods can differ much. hfac is hexafluoroacetylacetonate. With a first anionic ligand this site rebuilds locally, which in three cases gained only 0.1 to 0.2 eV in r²SCAN+rVV10. The other methods probably differ mostly over that, and not over the exchange. The vacancy rebuilds likewise. The whole face can rebuild to a lower form. Its own record lists a doubt.", "r²SCAN+rVV10": -0.63, "HSE06-D3(BJ)": -0.32, "rev-vdW-DF2": 0.05, "RPBE": 1.38, "ωB97M-V": -0.66}], "agreement": {"margin": 0.03, "all methods but RPBE": {"on_each_member's_sign": {"agree": 1, "disagree": 2}, "on_each_pair's_order": {"agree": 3, "disagree": 0}}, "all methods": {"on_each_member's_sign": {"agree": 1, "disagree": 2}, "on_each_pair's_order": {"agree": 1, "disagree": 2}}, "HSE06-D3(BJ) against r²SCAN+rVV10": {"on_each_member's_sign": {"agree": 3, "disagree": 0}, "on_each_pair's_order": {"agree": 3, "disagree": 0}, "mean_difference": 0.123, "mean_absolute_difference_as_percent_of_the_mean_size": 46.2, "mean_absolute_difference_in_changes_between_members_as_percent_of_their_mean_size": 41.4}, "rev-vdW-DF2 against r²SCAN+rVV10": {"on_each_member's_sign": {"agree": 1, "disagree": 2}, "on_each_pair's_order": {"agree": 3, "disagree": 0}, "mean_difference": 0.377, "mean_absolute_difference_as_percent_of_the_mean_size": 141.3, "mean_absolute_difference_in_changes_between_members_as_percent_of_their_mean_size": 65.7}, "ωB97M-V against r²SCAN+rVV10": {"on_each_member's_sign": {"agree": 3, "disagree": 0}, "on_each_pair's_order": {"agree": 3, "disagree": 0}, "mean_difference": 0.0, "mean_absolute_difference_as_percent_of_the_mean_size": 7.5, "mean_absolute_difference_in_changes_between_members_as_percent_of_their_mean_size": 7.1}, "RPBE against r²SCAN+rVV10": {"on_each_member's_sign": {"agree": 1, "disagree": 2}, "on_each_pair's_order": {"agree": 1, "disagree": 2}, "mean_difference": 1.33, "mean_absolute_difference_as_percent_of_the_mean_size": 497.5, "mean_absolute_difference_in_changes_between_members_as_percent_of_their_mean_size": 150.0}}}, {"quantity": "the energy for the atom to leave with its ligands, in eV", "methods_and_checks": ["A model of a step in thermal atomic layer etching. Materials and reagents are varied systematically, so this pair needn't be a known or workable etch. Each value is the energy of its equation's right side less the left, so a large positive one is a very unfavourable step. What isn't in square brackets is a gas. Each gas is the one written molecule, though some would condense or form dimers, as those of Al and Ga do strongly. Plane-wave PAW DFT, with no zero-point terms. Learned potentials proposed the structures, r²SCAN+rVV10 converged them, and any other method is a single point on those. RPBE has no dispersion term, so can put a state that dispersion binds, as it does a large adsorbed molecule, far too high. This sort missed our check against the temperatures at which chlorosilanes and TiCl₄ begin to etch fluoride powders, which tests only an order. Over 17 cases, the energy of an atom's whole removal from one flat face in r²SCAN+rVV10 put 28 of 38 like pairs (74%) in the measured order, where the mark was 75% and chance gives 50%. Those cases rest on seven slabs, and no other ligand or sort of surface was tested. With two or more ligands on the atom, one search alone can miss a far lower form. "], "members": [{"member": "CaF₂", "note": "[Ca with 1 hfac] → [vacancy] + CaF(hfac). With 1 hfac, a ligand is mainly bonded to a neighbouring Ca atom.", "r²SCAN+rVV10": 5.63, "HSE06-D3(BJ)": 5.48, "rev-vdW-DF2": 4.88, "RPBE": 2.98, "ωB97M-V": 5.67}, {"member": "CdF₂", "note": "[Cd with 1 hfac] → [vacancy] + CdF(hfac).", "r²SCAN+rVV10": 4.43, "HSE06-D3(BJ)": 3.82, "rev-vdW-DF2": 3.36, "RPBE": 1.35, "ωB97M-V": 4.31}, {"member": "PbF₂", "note": "[Pb with 1 hfac] → [vacancy] + PbF(hfac). With 1 hfac, 3 of the surface's own F have gone to new sites, and that state's energy includes this, on which the methods can differ much. With a first anionic ligand this site rebuilds locally, which in three cases gained only 0.1 to 0.2 eV in r²SCAN+rVV10. The other methods probably differ mostly over that, and not over the exchange. The vacancy rebuilds likewise. The whole face can rebuild to a lower form. Its own record lists a doubt.", "r²SCAN+rVV10": 2.96, "HSE06-D3(BJ)": 3.02, "rev-vdW-DF2": 2.85, "RPBE": 1.31, "ωB97M-V": 3.04}], "agreement": {"margin": 0.03, "all methods but RPBE": {"on_each_member's_sign": {"agree": 3, "disagree": 0}, "on_each_pair's_order": {"agree": 3, "disagree": 0}}, "all methods": {"on_each_member's_sign": {"agree": 3, "disagree": 0}, "on_each_pair's_order": {"agree": 3, "disagree": 0}}, "HSE06-D3(BJ) against r²SCAN+rVV10": {"on_each_member's_sign": {"agree": 3, "disagree": 0}, "on_each_pair's_order": {"agree": 3, "disagree": 0}, "mean_difference": -0.233, "mean_absolute_difference_as_percent_of_the_mean_size": 6.3, "mean_absolute_difference_in_changes_between_members_as_percent_of_their_mean_size": 25.1}, "rev-vdW-DF2 against r²SCAN+rVV10": {"on_each_member's_sign": {"agree": 3, "disagree": 0}, "on_each_pair's_order": {"agree": 3, "disagree": 0}, "mean_difference": -0.643, "mean_absolute_difference_as_percent_of_the_mean_size": 14.8, "mean_absolute_difference_in_changes_between_members_as_percent_of_their_mean_size": 36.0}, "ωB97M-V against r²SCAN+rVV10": {"on_each_member's_sign": {"agree": 3, "disagree": 0}, "on_each_pair's_order": {"agree": 3, "disagree": 0}, "mean_difference": 0.0, "mean_absolute_difference_as_percent_of_the_mean_size": 1.8, "mean_absolute_difference_in_changes_between_members_as_percent_of_their_mean_size": 7.5}, "RPBE against r²SCAN+rVV10": {"on_each_member's_sign": {"agree": 3, "disagree": 0}, "on_each_pair's_order": {"agree": 3, "disagree": 0}, "mean_difference": -2.46, "mean_absolute_difference_as_percent_of_the_mean_size": 56.7, "mean_absolute_difference_in_changes_between_members_as_percent_of_their_mean_size": 53.6}}}, {"quantity": "the energy of the whole removal from this site, in eV", "methods_and_checks": ["A model of a step in thermal atomic layer etching. Materials and reagents are varied systematically, so this pair needn't be a known or workable etch. Each value is the energy of its equation's right side less the left, so a large positive one is a very unfavourable step. What isn't in square brackets is a gas. Each gas is the one written molecule, though some would condense or form dimers, as those of Al and Ga do strongly. Plane-wave PAW DFT, with no zero-point terms. Learned potentials proposed the structures, r²SCAN+rVV10 converged them, and any other method is a single point on those. RPBE has no dispersion term, so can put a state that dispersion binds, as it does a large adsorbed molecule, far too high. This sort missed our check against the temperatures at which chlorosilanes and TiCl₄ begin to etch fluoride powders, which tests only an order. Over 17 cases, the energy of an atom's whole removal from one flat face in r²SCAN+rVV10 put 28 of 38 like pairs (74%) in the measured order, where the mark was 75% and chance gives 50%. Those cases rest on seven slabs, and no other ligand or sort of surface was tested. With two or more ligands on the atom, one search alone can miss a far lower form. "], "members": [{"member": "CaF₂", "note": "[surface] + Hhfac → [vacancy] + CaF(hfac) + HF.", "r²SCAN+rVV10": 5.7, "HSE06-D3(BJ)": 5.57, "rev-vdW-DF2": 5.18, "RPBE": 4.06, "ωB97M-V": 5.76}, {"member": "CdF₂", "note": "[surface] + Hhfac → [vacancy] + CdF(hfac) + HF.", "r²SCAN+rVV10": 4.33, "HSE06-D3(BJ)": 3.76, "rev-vdW-DF2": 3.48, "RPBE": 2.21, "ωB97M-V": 4.22}, {"member": "PbF₂", "note": "[surface] + Hhfac → [vacancy] + PbF(hfac) + HF. With a first anionic ligand this site rebuilds locally, which in three cases gained only 0.1 to 0.2 eV in r²SCAN+rVV10. The other methods probably differ mostly over that, and not over the exchange. The vacancy rebuilds likewise. The whole face can rebuild to a lower form. Its own record lists a doubt.", "r²SCAN+rVV10": 2.32, "HSE06-D3(BJ)": 2.7, "rev-vdW-DF2": 2.9, "RPBE": 2.69, "ωB97M-V": 2.37}], "agreement": {"margin": 0.03, "all methods but RPBE": {"on_each_member's_sign": {"agree": 3, "disagree": 0}, "on_each_pair's_order": {"agree": 3, "disagree": 0}}, "all methods": {"on_each_member's_sign": {"agree": 3, "disagree": 0}, "on_each_pair's_order": {"agree": 2, "disagree": 1}}, "HSE06-D3(BJ) against r²SCAN+rVV10": {"on_each_member's_sign": {"agree": 3, "disagree": 0}, "on_each_pair's_order": {"agree": 3, "disagree": 0}, "mean_difference": -0.107, "mean_absolute_difference_as_percent_of_the_mean_size": 8.7, "mean_absolute_difference_in_changes_between_members_as_percent_of_their_mean_size": 28.1}, "rev-vdW-DF2 against r²SCAN+rVV10": {"on_each_member's_sign": {"agree": 3, "disagree": 0}, "on_each_pair's_order": {"agree": 3, "disagree": 0}, "mean_difference": -0.263, "mean_absolute_difference_as_percent_of_the_mean_size": 15.8, "mean_absolute_difference_in_changes_between_members_as_percent_of_their_mean_size": 42.3}, "ωB97M-V against r²SCAN+rVV10": {"on_each_member's_sign": {"agree": 3, "disagree": 0}, "on_each_pair's_order": {"agree": 3, "disagree": 0}, "mean_difference": 0.0, "mean_absolute_difference_as_percent_of_the_mean_size": 1.8, "mean_absolute_difference_in_changes_between_members_as_percent_of_their_mean_size": 5.0}, "RPBE against r²SCAN+rVV10": {"on_each_member's_sign": {"agree": 3, "disagree": 0}, "on_each_pair's_order": {"agree": 2, "disagree": 1}, "mean_difference": -1.13, "mean_absolute_difference_as_percent_of_the_mean_size": 33.4, "mean_absolute_difference_in_changes_between_members_as_percent_of_their_mean_size": 73.7}}}, {"quantity": "the energy of the whole removal from the bulk crystal, in eV", "methods_and_checks": ["A model of a step in thermal atomic layer etching. Materials and reagents are varied systematically, so this pair needn't be a known or workable etch. Each value is the energy of its equation's right side less the left, so a large positive one is a very unfavourable step. What isn't in square brackets is a gas. Each gas is the one written molecule, though some would condense or form dimers, as those of Al and Ga do strongly. Plane-wave PAW DFT, with no zero-point terms. Learned potentials proposed the structures, r²SCAN+rVV10 converged them, and any other method is a single point on those. RPBE has no dispersion term, so can put a state that dispersion binds, as it does a large adsorbed molecule, far too high. This sort missed our check against the temperatures at which chlorosilanes and TiCl₄ begin to etch fluoride powders, which tests only an order. Over 17 cases, the energy of an atom's whole removal from one flat face in r²SCAN+rVV10 put 28 of 38 like pairs (74%) in the measured order, where the mark was 75% and chance gives 50%. Those cases rest on seven slabs, and no other ligand or sort of surface was tested. With two or more ligands on the atom, one search alone can miss a far lower form. "], "members": [{"member": "CaF₂", "note": "[Ca's share of the crystal] + Hhfac → CaF(hfac) + HF.", "r²SCAN+rVV10": 3.77, "HSE06-D3(BJ)": 3.68, "rev-vdW-DF2": 3.38, "RPBE": 2.51, "ωB97M-V": 3.7}, {"member": "CdF₂", "note": "[Cd's share of the crystal] + Hhfac → CdF(hfac) + HF.", "r²SCAN+rVV10": 2.86, "HSE06-D3(BJ)": 2.49, "rev-vdW-DF2": 2.23, "RPBE": 1.3, "ωB97M-V": 2.7}, {"member": "PbF₂", "note": "[Pb's share of the crystal] + Hhfac → PbF(hfac) + HF. Its own record lists a doubt.", "r²SCAN+rVV10": 2.06, "HSE06-D3(BJ)": 1.96, "rev-vdW-DF2": 1.88, "RPBE": 1.16, "ωB97M-V": 2.0}], "agreement": {"margin": 0.03, "all methods but RPBE": {"on_each_member's_sign": {"agree": 3, "disagree": 0}, "on_each_pair's_order": {"agree": 3, "disagree": 0}}, "all methods": {"on_each_member's_sign": {"agree": 3, "disagree": 0}, "on_each_pair's_order": {"agree": 3, "disagree": 0}}, "HSE06-D3(BJ) against r²SCAN+rVV10": {"on_each_member's_sign": {"agree": 3, "disagree": 0}, "on_each_pair's_order": {"agree": 3, "disagree": 0}, "mean_difference": -0.187, "mean_absolute_difference_as_percent_of_the_mean_size": 6.4, "mean_absolute_difference_in_changes_between_members_as_percent_of_their_mean_size": 16.4}, "rev-vdW-DF2 against r²SCAN+rVV10": {"on_each_member's_sign": {"agree": 3, "disagree": 0}, "on_each_pair's_order": {"agree": 3, "disagree": 0}, "mean_difference": -0.4, "mean_absolute_difference_as_percent_of_the_mean_size": 13.8, "mean_absolute_difference_in_changes_between_members_as_percent_of_their_mean_size": 26.3}, "ωB97M-V against r²SCAN+rVV10": {"on_each_member's_sign": {"agree": 3, "disagree": 0}, "on_each_pair's_order": {"agree": 3, "disagree": 0}, "mean_difference": -0.0967, "mean_absolute_difference_as_percent_of_the_mean_size": 3.3, "mean_absolute_difference_in_changes_between_members_as_percent_of_their_mean_size": 5.8}, "RPBE against r²SCAN+rVV10": {"on_each_member's_sign": {"agree": 3, "disagree": 0}, "on_each_pair's_order": {"agree": 3, "disagree": 0}, "mean_difference": -1.24, "mean_absolute_difference_as_percent_of_the_mean_size": 42.8, "mean_absolute_difference_in_changes_between_members_as_percent_of_their_mean_size": 38.6}}}]}